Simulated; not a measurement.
{"formula": "Cs", "space_group": "Fm-3m", "property": "relaxed structure and ground state", "method": {"name": "r²SCAN", "program": "VASP 6.6.1", "in_general": "The crystal is relaxed with density functional theory in VASP, a plane-wave PAW code, using r²SCAN, a meta-GGA functional, with spin. DFT starts from a learned potential's guess (PET-MAD or PET-OMat) where that lies near the starting structure, and from the starting structure too where the guess goes far. A few collinear magnetic orders are tried wherever a moment survives, and the relaxation keeps the starting symmetry unless such an order lowers it. All this is at 0 K, for perfectly ordered crystals, without zero-point energy, spin–orbit coupling, a Hubbard U or long-range dispersion forces. VASP gives the energies, forces and stresses, and our own optimiser moves the atoms and the cell, with the stress corrected for the finite cutoff."}, "structure": {"cell": {"a": 7.917}, "sites": [["Cs", "4a", 0, 0, 0]], "relaxed_in": "r²SCAN", "starting_structure": "a calculated one from the Materials Project", "before_relaxation": {"space_group": "Fm-3m", "cell": {"a": 7.897}, "sites": [["Cs", "4a", 0, 0, 0]]}}, "values": {"volume_Å3_per_atom": 124.07, "density_g_per_cm3": 1.78, "formation_energy_eV_per_atom": 0.003, "cohesive_energy_eV_per_atom": 0.68, "band_gap_eV": 0.0, "magnetic_order": "none"}, "notes_on_the_results": {"notes": ["Relaxed Cs: space group Fm-3m, 1 atom in the primitive cell, 124.07 Å³ per atom, 1.78 g/cm³", "Neighbours: Cs has 12 Cs at 5.60 Å [cuboctahedron].", "Formation energy: 0.003 eV per atom, from bcc Cs (space group Im-3m).", "Magnetism: no moments survive from a start with parallel spins. The first, coarse run had moments, which died in the relaxation.", "Band gap (r²SCAN): none, so it is a metal. The density of states at the Fermi level, averaged over about 0.1 eV, is 1.19 per eV per atom."]}, "run_times": {"this_calculation": ["VASP, r²SCAN single point (1 atom, 4×4×4 k-mesh, spin-polarised, light settings): 33 s on 4 vCPUs (Intel Xeon).", "The learned potential PET-OMat, finite-difference Hessian to precondition DFT's relaxation, 3 runs (1 atom): 9 to 10 s each on 4 vCPUs (AMD EPYC), summing to 28 s.", "VASP, r²SCAN relaxation, 3 runs (1 atom): from 92 s (1,024 k-points, 3 steps) to 3.0 min (432 k-points, spin-polarised, 4 steps) on 4 vCPUs (Intel Xeon), summing to 6.9 min.", "VASP, r²SCAN single point with band energies (1 atom, 7×7×7 k-mesh, bands at 45 k-points): 38 s on 4 vCPUs (Intel Xeon).", "Together these used 34 vCPU-minutes."]}}